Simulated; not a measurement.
{"subject": "A step of wet etching: the Ga–O bond of GaF₂(H₂O)–OGa(OH)₂(H₂O), attacked in water by OH⁻, with 3 further water molecules", "context": "The cluster is a free molecule that stands for one site of Ga₂O₃, with no lattice to hold it. A metal starts with at most four neighbours here, fewer than it has in many solids, and so may react far more easily than its film. Its levels include its uptake of water, which is taken to be fast, so they aren't like for like with a nonmetal's. It can take up only the case's own few waters, which it shares with any second metal, so it may still have too few. The etchant is met in TMAH, KOH and ammonia baths. Clusters and etchants are crossed systematically, so this needn't be a workable etch, and one step's rate isn't a film's etch rate.", "cluster_smiles": "[OH][Ga]([OH])(<-[OH2])[O:2][Ga:1](<-[OH2])([F])[F]", "etchant_smiles": "[OH-:3]", "numbered_atoms": "1 is the centre, 2 leaves it, and 3 or an atom like it attacks. Protons on N, O, S and halogens are free to move, so the names are of the starting forms.", "total_charge": -1, "method": {"search": "A learned potential (OrbMol-v2), with a correction for the solvent that we fitted to DFT, searched at random for the complexes, intermediates and saddles, with protons passing directly or by way of the other molecules. It kept only paths on which the named etchant breaks the named bond, though a water may bind the centre too, and which leave the cluster's other bonds whole. So an attack by another of the molecules, on another bond or on a capping group may be faster. It also left out structures with a further bridge to a metal, which can be much lower. Most of that search ran on a quicker network that we taught to copy the potential, which then refined the lowest. A second search tried more of the waters on each metal, and other ways of sharing them and their protons, at the minima and saddles of the likelier paths, and a third did so again at those that then seemed to decide the barrier. DFT converged those that seemed clearly lower, and ωB97M-V chose among them. B3LYP-D4 binds each of a metal's ligands about 10 kJ/mol more weakly than ωB97M-V. That, and its liking for H₃O⁺, were then allowed for in choosing those forms, the paths and the side wells. All structures are closed shells, so no path by way of radicals, or of the solid's own electrons and holes, was searched.", "structures_and_vibrations": "B3LYP-D4 in PySCF, in a C-PCM continuum of water with SMD's radii (but at least 2 Å for metals), then converged the lowest candidates, followed each saddle downhill to both its ends by relaxations in short steps, and gave the vibrations, by differences of its forces. Its basis is def2-SVP on H to F, and def2-TZVP on heavier atoms without the main groups' f functions, with diffuse functions on N, chalcogens and halogens. Every structure, vibration and energy here is from DFT or beyond. ", "energies": "Final energies are single points by PySCF, in the def2-TZVPD basis with density fitting, in SMD's continuum of water at 25 °C, with SMD18's radii for Br and I and at least 2 Å for each metal. Elements past Kr have def2's scalar-relativistic core potentials, and there is no other relativity, no spin–orbit coupling and no counterpoise correction. The second continuum is C-PCM, with 1.2 times the van der Waals radii (1.32 Å for H, and at least 2.4 Å for metals) and no surface tensions. The values in a vacuum are on the same structures. There most ions with two or more negative charges don't bind their last electrons, which only the basis holds in. CCSD(T) is a composite estimate of its basis limit in a vacuum, with ωB97M-V's solvation energy added: Hartree–Fock in quadruple zeta, MP2's correlation extrapolated from triple and quadruple zeta (both by PySCF), and Psi4's DLPNO-CCSD(T) less its local MP2 in triple zeta, with its normal cut-offs, but for a tight one on pairs and looser ones on triples. The bases are jun-cc-pV(n+d)Z for H, B to F and Al to Cl, cc-pwCVnZ for the d block, and aug-cc-pwCVnZ less its highest diffuse shell for the heavier p block, with core potentials from Cu on. The d block's outer cores and the heavier p block's d shells are correlated, and other cores are frozen. On 14 small reactions of ours, the local approximation was 0.014 eV (0.6% of their mean size) from canonical CCSD(T) on average, and at most 0.04 eV (3%), and bound every complex a little too weakly.", "charges_and_bond_orders": "Charges, Wiberg's bond orders (both in intrinsic atomic orbitals) and frontier levels are ωB97M-V's in SMD. Atoms are numbered by their lines in that point's own structure, and angles are in degrees.", "free_energies": "A free energy adds to each method's energy the zero-point and thermal terms of a rigid rotor and harmonic oscillator, with Grimme's free-rotor entropy for soft modes, at 1 mol/L. Each state is the lowest arrangement that was found for it, with no symmetry number or entropy of conformers, so values are for one bond. Changes of conformer and of hydrogen bonds, the moves of protons away from an intermediate's centre or within the reactants' and products' complexes, and a metal's uptake of water are all taken to be fast.", "barriers_and_rates": "The barrier is the largest rise in free energy along the path, from the separate reactants, their complex, or any intermediate that is reached before that rise's top. B3LYP-D4, with estimated thermal terms, judges which minima off the path are so reached. But where such a minimum seemed deep enough to raise the barrier, and its way in lay within about 30 kJ/mol of that top, ωB97M-V at 25 °C settles it for all methods. Every method's barrier is along the path that is lowest by ωB97M-V, which needn't be its own lowest. Rates are Eyring's, with no tunnelling or recrossing. The continuum is that of pure water at 25 °C at every temperature, which is a rough stand-in for a hot or concentrated bath, and its own entropy is counted in the energy. Bringing molecules together costs a gas's entropy here, so a barrier from the separate reactants probably grows too fast with temperature, by roughly 15 kJ/mol in 100 K, and these rates give no reliable activation energy."}, "known_errors": "These calculations missed their check against measurements, in every method. On 31 measured rates of molecules in water, ωB97M-V's barriers are 13 kJ/mol (17%) off on average, which is over a hundredfold in rate. It orders 49 of 53 clearly different pairs of molecules' rates rightly, but its differences are about as far off as the measured ones are large. Against 19 etch rates of Si, Ge and their compounds, each taken as one site's barrier, it's 27 kJ/mol (30%) off, and orders only 16 of 21 clear pairs rightly, so it doesn't predict selectivities. Its 22 activation energies are 30 kJ/mol (51%) too low on average. No molecule tested an oxidation, fluoride's attack on Si, or any bond of Si or Ge but Si–O, and nothing tested HfO₂, ZrO₂, a low-k film or any III–V compound but AlN. For metals, ωB97M-V's barriers are 15 kJ/mol (29%) too low on average for eight exchanges on dissolved Al and Ga. Against nine etch rates of metals' oxides they are 44 (54%) too low, and order only 8 of 14 clear pairs rightly. Water's own path also runs in such a bath, so a barrier above water's doesn't mean that this etchant slows the step. In our own tests, three new searches in place of the one, with an earlier and less thorough way of following them up, moved 102 barriers by 4 kJ/mol (6%) on average, 13 of them by over 10, and by at most 26. Converging and vibrating the structures again in a triple-zeta basis on every atom moved 21 smaller cases' barriers by 1.2 kJ/mol (1.4%) on average, and by at most 4. The forces leave out the grid's response. Adding it, on a finer grid, moved 34 structures' free energies by 0.3 kJ/mol on average (0.4% of a typical barrier), and by at most 3.", "separate_reactants": {"about": "The zero of every level is the cluster alone at 1 mol/L, and the etchant together with its waters at 1 mol/L, each in the continuum. The cluster's form has OH(Ga) and OH(Ga)(Ga) in place of the named form's O(Ga)(Ga) and OH₂(Ga), since none was found that is clearly lower by ωB97M-V. Its metal has taken up no more water there, so the other levels include any that it then binds.", "cluster": {"centre": "Ga6", "centre's_charge": 1.52, "centre's_neighbours": [{"atoms": "Ga6–O5", "group": "OH(Ga), which leaves", "length_ang": 1.897, "bond_order": 0.49, "charge": -0.82, "hydrogen_bonds_accepted": 0}, {"atoms": "Ga6–O7", "group": "OH", "length_ang": 1.843, "bond_order": 0.63, "charge": -0.86, "hydrogen_bonds_accepted": 1, "angle_from_the_leaving_atom": 102}, {"atoms": "Ga6–F8", "group": "F", "length_ang": 1.805, "bond_order": 0.6, "charge": -0.63, "hydrogen_bonds_accepted": 0, "angle_from_the_leaving_atom": 109}, {"atoms": "Ga6–F9", "group": "F", "length_ang": 1.805, "bond_order": 0.6, "charge": -0.63, "hydrogen_bonds_accepted": 0, "angle_from_the_leaving_atom": 108}], "highest_filled_eV": -11.166, "lowest_empty_eV": 0.209}, "etchant_with_its_waters": {"molecules": "OH⁻ + 3 H₂O", "highest_filled_eV": -9.85}}, "mechanism": "hydrolysis, in which the metal's uptake of water isn't counted as a step of its own", "lowest_path_found": [{"point": "the reactants' complex", "molecules": "Ga₂H₇O₆F₂⁻ + 3 H₂O", "free_energy_at_25_C_kJ_per_mol": {"ωB97M-V": -73.6, "PBE0-D3(BJ)": -65.9, "r²SCAN-D4": -80.2, "LC-ωPBE-D3(BJ)": -62.2, "ωB97M-V in C-PCM": -98.3}, "energy_without_thermal_terms_by_ωB97M-V_kJ_per_mol": -163.2, "centre": "Ga6", "centre's_charge": 1.4, "centre's_neighbours": [{"atoms": "Ga6–O5", "group": "OH(Ga), which leaves", "length_ang": 1.919, "bond_order": 0.48, "charge": -0.84, "hydrogen_bonds_accepted": 0}, {"atoms": "Ga6–O7", "group": "OH", "length_ang": 1.86, "bond_order": 0.63, "charge": -0.91, "hydrogen_bonds_accepted": 1, "angle_from_the_leaving_atom": 116}, {"atoms": "Ga6–F8", "group": "F", "length_ang": 1.901, "bond_order": 0.46, "charge": -0.64, "hydrogen_bonds_accepted": 1, "angle_from_the_leaving_atom": 93}, {"atoms": "Ga6–F9", "group": "F", "length_ang": 1.843, "bond_order": 0.55, "charge": -0.65, "hydrogen_bonds_accepted": 0, "angle_from_the_leaving_atom": 117}, {"atoms": "Ga6–O10", "group": "OH₂", "length_ang": 2.112, "bond_order": 0.33, "charge": -0.72, "hydrogen_bonds_accepted": 0, "angle_from_the_leaving_atom": 89}]}, {"point": "saddle 1", "what": "Between the two ends of its descents, Ga6–O5 breaks.", "unstable_mode_per_cm": "49i", "that_mode_mostly_changes": ["O5–Ga6"], "free_energy_at_25_C_kJ_per_mol": {"ωB97M-V": -43.0, "PBE0-D3(BJ)": -40.2, "r²SCAN-D4": -51.4, "LC-ωPBE-D3(BJ)": -33.3, "ωB97M-V in C-PCM": -71.3}, "energy_without_thermal_terms_by_ωB97M-V_kJ_per_mol": -133.6, "centre": "Ga6", "centre's_charge": 1.4, "centre's_neighbours": [{"atoms": "Ga6–O5", "group": "OH(Ga), which leaves", "length_ang": 2.749, "bond_order": 0.11, "charge": -0.84, "hydrogen_bonds_accepted": 1}, {"atoms": "Ga6–O7", "group": "OH", "length_ang": 1.865, "bond_order": 0.6, "charge": -0.87, "hydrogen_bonds_accepted": 1, "angle_from_the_leaving_atom": 79}, {"atoms": "Ga6–F8", "group": "F", "length_ang": 1.829, "bond_order": 0.56, "charge": -0.65, "hydrogen_bonds_accepted": 0, "angle_from_the_leaving_atom": 75}, {"atoms": "Ga6–F9", "group": "F", "length_ang": 1.856, "bond_order": 0.53, "charge": -0.67, "hydrogen_bonds_accepted": 0, "angle_from_the_leaving_atom": 175}, {"atoms": "Ga6–O10", "group": "OH", "length_ang": 1.841, "bond_order": 0.66, "charge": -0.91, "hydrogen_bonds_accepted": 1, "angle_from_the_leaving_atom": 83}]}, {"point": "the products' complex", "molecules": "GaH₅O₄ + GaH₂O₂F₂⁻ + 3 H₂O", "free_energy_at_25_C_kJ_per_mol": {"ωB97M-V": -53.4, "PBE0-D3(BJ)": -54.4, "r²SCAN-D4": -61.7, "LC-ωPBE-D3(BJ)": -45.8, "ωB97M-V in C-PCM": -71.7}, "energy_without_thermal_terms_by_ωB97M-V_kJ_per_mol": -144.5, "centre": "Ga6", "centre's_charge": 1.44, "centre's_neighbours": [{"atoms": "Ga6–O5", "group": "OH(Ga), which leaves", "length_ang": 3.609, "bond_order": 0, "charge": -0.91, "hydrogen_bonds_accepted": 1}, {"atoms": "Ga6–O7", "group": "OH", "length_ang": 1.862, "bond_order": 0.59, "charge": -0.85, "hydrogen_bonds_accepted": 2}, {"atoms": "Ga6–F8", "group": "F", "length_ang": 1.842, "bond_order": 0.53, "charge": -0.62, "hydrogen_bonds_accepted": 1}, {"atoms": "Ga6–F9", "group": "F", "length_ang": 1.82, "bond_order": 0.58, "charge": -0.64, "hydrogen_bonds_accepted": 0}, {"atoms": "Ga6–O10", "group": "OH", "length_ang": 1.833, "bond_order": 0.68, "charge": -0.91, "hydrogen_bonds_accepted": 1}]}], "barrier": {"at_25_C_kJ_per_mol": {"ωB97M-V": 30.5, "PBE0-D3(BJ)": 25.6, "r²SCAN-D4": 28.9, "LC-ωPBE-D3(BJ)": 28.9, "ωB97M-V in C-PCM": 26.9}, "range_over_the_methods_kJ_per_mol": 4.9, "that_range_as_percent_of_ωB97M-V's_barrier": 16, "by_ωB97M-V_it_runs": "from the reactants' complex to saddle 1", "its_parts_by_ωB97M-V_kJ_per_mol": {"energy_in_a_vacuum": 20.3, "the_continuum": 9.3, "zero_point_energy": -1.4, "thermal_enthalpy": -2.9, "minus_T_times_entropy": 5.2}, "the_same_rise_by_the_structures'_B3LYP-D4_kJ_per_mol": 24.6}, "rates": [{"celsius": 25, "barrier_by_ωB97M-V_kJ_per_mol": 30.5, "log10_of_the_rate_per_second_with_1_mol_per_L_of_etchant": {"ωB97M-V": 7.4, "PBE0-D3(BJ)": 8.3, "r²SCAN-D4": 7.7, "LC-ωPBE-D3(BJ)": 7.7, "ωB97M-V in C-PCM": 8.1}}, {"celsius": 80, "barrier_by_ωB97M-V_kJ_per_mol": 31.3, "log10_of_the_rate_per_second_with_1_mol_per_L_of_etchant": {"ωB97M-V": 8.2, "PBE0-D3(BJ)": 9.0, "r²SCAN-D4": 8.5, "LC-ωPBE-D3(BJ)": 8.5, "ωB97M-V in C-PCM": 8.8}}], "net_reaction": {"about": "That bond's reaction with the neutral reagent, between separate molecules in the continuum with no explicit water, each at 1 mol/L but for water, which is pure. The form of [OH][Ga]([OH])(<-[OH2])[O][Ga](<-[OH2])([F])[F] that is used has OH(Ga) and OH(Ga)(Ga) in place of the named form's O(Ga)(Ga) and OH₂(Ga), since none was found that is clearly lower by ωB97M-V. Against eight measured equilibria, ωB97M-V's net reactions are 28 kJ/mol (109%) too favourable for the four in which HF replaces a borate's OH, and 6 (47%) off on average for the rest.", "smiles": "O + [OH][Ga]([OH])(<-[OH2])[O][Ga](<-[OH2])([F])[F] >> [OH][Ga](<-[OH2])([F])[F] + [OH][Ga]([OH])([OH])<-[OH2]", "free_energy_at_25_C_kJ_per_mol": {"ωB97M-V": 35.7, "PBE0-D3(BJ)": 41.1, "r²SCAN-D4": 40.5, "LC-ωPBE-D3(BJ)": 39.4, "CCSD(T)": 32.5, "ωB97M-V in C-PCM": 43.4}, "energy_without_thermal_terms_by_ωB97M-V_kJ_per_mol": 61.7}, "starts_in_the_search": 12952, "series": ["MF₂(H₂O)–OM(OH)₂(H₂O), in which what changes is the element M", "GaF₂(H₂O)–OGa(OH)₂(H₂O) with each etchant"], "structures_ang": {"the separate cluster": ["O -1.536 -0.077 2.347", "Ga -1.036 0.659 0.760", "O -2.052 2.015 0.098", "O 0.822 1.184 0.981", "O -0.720 -0.676 -0.586", "Ga 0.886 -1.374 -1.318", "O 2.174 -0.448 -0.379", "F 0.896 -1.105 -3.102", "F 0.901 -3.151 -1.006", "H -2.483 0.042 2.518", "H -1.787 2.253 -0.804", "H 1.123 1.250 1.904", "H 1.484 0.568 0.464", "H 2.864 -0.064 -0.943", "H -1.536 -1.076 -0.933"], "the reactants' complex": ["O -1.298 -3.144 0.369", "Ga -0.328 -1.813 -0.454", "O 1.460 -1.956 -0.003", "O -0.513 -1.690 -2.304", "O -1.042 -0.129 0.120", "Ga -0.863 1.616 -0.657", "O 0.839 2.094 -1.235", "F -0.652 2.459 1.034", "F -2.423 2.544 -0.979", "O -1.244 0.768 -2.553", "O 1.335 1.445 2.501", "O 2.590 0.531 0.209", "O -0.710 -0.344 2.787", "H -2.249 -3.040 0.213", "H 1.580 -2.439 0.829", "H -0.966 -0.209 -2.585", "H 0.293 -1.947 -2.776", "H 2.001 1.094 -0.354", "H 0.949 1.898 -2.176", "H -2.192 0.793 -2.761", "H 0.639 1.946 2.015", "H 0.117 0.200 2.819", "H 1.887 1.082 1.766", "H 2.211 -0.379 0.128", "H -0.422 -1.258 2.932", "H -0.999 -0.119 1.116"], "saddle 1": ["O 0.051 2.113 -1.855", "Ga 0.220 1.859 -0.033", "O -1.564 1.258 0.443", "O 0.678 3.313 0.992", "O 1.233 0.389 0.486", "Ga 0.035 -1.473 2.115", "O -0.896 0.072 2.591", "F 1.789 -1.454 2.629", "F -0.660 -2.687 3.334", "O -0.337 -2.292 0.508", "O -0.257 -0.322 -3.031", "O -2.077 -0.849 -0.998", "O 1.660 -1.479 -1.349", "H 0.777 2.642 -2.218", "H -1.848 0.491 -0.166", "H 0.254 4.124 0.673", "H 1.992 0.634 1.036", "H -1.560 -0.123 3.270", "H -1.436 0.809 1.357", "H 0.404 -2.201 -0.124", "H 0.474 -0.817 -2.602", "H -0.130 0.601 -2.691", "H -1.521 -0.704 -1.802", "H -1.511 -1.440 -0.430", "H 1.640 -0.729 -0.691", "H 2.589 -1.733 -1.445"], "the products' complex": ["O 0.526 2.180 -2.892", "Ga 0.536 1.552 -1.164", "O -1.289 0.863 -0.897", "O 0.689 2.881 0.112", "O 1.712 0.166 -0.877", "Ga -0.448 -2.123 0.888", "O -1.312 -0.528 1.311", "F 0.888 -2.380 2.129", "F -1.580 -3.531 1.111", "O 0.249 -2.154 -0.806", "O 2.422 -0.082 1.857", "O -1.589 -1.198 -2.512", "O 0.226 1.507 2.436", "H 0.742 1.479 -3.524", "H -1.511 0.154 -1.578", "H 0.094 3.625 -0.065", "H 2.014 0.124 0.059", "H -2.167 -0.665 1.748", "H -1.376 0.384 -0.009", "H 0.832 -1.358 -0.910", "H 2.025 -0.963 2.009", "H 1.714 0.537 2.159", "H -2.432 -1.667 -2.420", "H -0.945 -1.686 -1.924", "H 0.346 2.092 1.648", "H -0.368 0.792 2.110"]}, "run_times": ["search by a learned potential (OrbMol-v2) plus a model of solvation (26 atoms): 749 s on 32 vCPUs (AMD EPYC).", "convergence of saddles, with the descents to their ends, by B3LYP-D4 in C-PCM water, in PySCF (26 atoms): 658 s on 16 vCPUs (AMD EPYC).", "relaxation of the lowest candidates by B3LYP-D4 in C-PCM water, in PySCF, 3 runs (26 atoms): 278 to 502 s each on 16 vCPUs (AMD EPYC, Intel Xeon).", "search by a learned potential (OrbMol-v2) plus a model of solvation, 7 runs (11 to 26 atoms): 48 to 978 s each on 16 vCPUs (AMD EPYC).", "vibrations by B3LYP-D4 in C-PCM water, in PySCF, 3 runs (26 atoms): 555 to 821 s each on 32 vCPUs (AMD EPYC, Intel Xeon).", "def2-TZVPD single points in PySCF, in four functionals in SMD water, and in ωB97M-V also in C-PCM and a vacuum, 4 runs (26 atoms): 616 to 872 s each on 8 vCPUs (AMD EPYC, Intel Xeon).", "relaxation of the lowest candidates by B3LYP-D4 in C-PCM water, in PySCF, 2 runs (15 atoms): 242 to 435 s each on 8 vCPUs (AMD EPYC).", "vibrations by B3LYP-D4 in C-PCM water, in PySCF, 2 runs (15 atoms): 246 to 331 s each on 16 vCPUs (AMD EPYC).", "def2-TZVPD single points in PySCF, in four functionals in SMD water, and in ωB97M-V also in C-PCM and a vacuum, 6 runs (3 to 15 atoms): 18 to 413 s each on 4 vCPUs (AMD EPYC).", "relaxation of the lowest candidates by B3LYP-D4 in C-PCM water, in PySCF, 5 runs (3 to 11 atoms): 17 to 134 s each on 4 vCPUs (AMD EPYC).", "vibrations by B3LYP-D4 in C-PCM water, in PySCF, 4 runs (3 to 11 atoms): 7 to 166 s each on 4 vCPUs (AMD EPYC).", "search by a learned potential (OrbMol-v2) plus a model of solvation, 3 runs (3 to 10 atoms): 10 to 220 s each on 4 vCPUs (AMD EPYC)."]}